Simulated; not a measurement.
{"formula": "HgIn4P4S", "space_group": "R3m", "property": "Seebeck coefficient against doping and temperature", "of": {"carriers": "electrons"}, "method": {"name": "Boltzmann equation at a constant relaxation time, on HSE06's bands with spin–orbit coupling, as our own script fitted them to its levels and r²SCAN's", "program": "The DFT code and BoltzTraP2 26.3.1", "known_error": "In our tests on 16 doped crystals with gaps under 1 eV in r²SCAN, it missed 66 measured coefficients by 20 μV/K in the median, and nine in ten by under 70. Our checks add no k-points between the lines that a note describes, so a value can occasionally be off by several times what they show, above all where many bands cross near an edge, as in a supercell."}, "notes": ["Each mass is that of one parabolic band with as many electrons and the same conductivity or Seebeck coefficient.", "The values without an axis are for grains of all orientations side by side.", "While one sign of carrier conducts, the coefficient depends on how the relaxation time changes with energy, and not on its length. The second set of values has scattering in proportion to the density of states, which in doped crystals missed measurements by more, nearly always falling short, and sometimes had the wrong sign.", "The highest power factor is sought among the dopings of 10¹⁷ to 10²¹ per cm³ that give the coefficient the carriers' own sign, and leave the Fermi level within 0.5 eV of the gap.", "Doping only moves the Fermi level in the static crystal's bands, which is crude at 10²¹ per cm³. Phonon drag and polarons are left out, and whether the crystal can be so doped or so heated isn't calculated.", "The remaining notes are on the crystal's structure and ground state.", "Without spin–orbit coupling, a narrow gap in r²SCAN+rVV10 of a compound of Sb, Te, Hg or Tl can be too wide as well as too narrow."], "caution": "Some of these results are doubtful; see the notes after them.", "values": {"net_doping_per_cm3": [1e+18, 1e+19, 1e+20, 1e+21], "seebeck_coefficient_microvolt_per_K": {"300 K": [-197, -64, null, null], "600 K": [-286, -120, null, null], "900 K": [-344, -165, null, null]}, "seebeck_coefficient_with_scattering_by_density_of_states_microvolt_per_K": {"300 K": [-149, -30, null, null], "600 K": [-228, -67, null, null], "900 K": [-278, -102, null, null]}, "seebeck_coefficient_by_axis_microvolt_per_K": {"a": {"300 K": [-196, -63, null, null], "600 K": [-285, -119, null, null], "900 K": [-343, -164, null, null]}, "c": {"300 K": [-197, -65, null, null], "600 K": [-288, -122, null, null], "900 K": [-346, -167, null, null]}}, "conductivity_over_relaxation_time_1e18_per_ohm_m_s": {"300 K": [0.28, 2.3, null, null], "600 K": [0.25, 2.2, null, null], "900 K": [0.22, 2.0, null, null]}, "conductivity_over_relaxation_time_by_axis_1e18_per_ohm_m_s": {"a": {"300 K": [0.26, 2.2, null, null], "600 K": [0.24, 2.1, null, null], "900 K": [0.21, 1.9, null, null]}, "c": {"300 K": [0.3, 2.6, null, null], "600 K": [0.27, 2.4, null, null], "900 K": [0.25, 2.3, null, null]}}, "undoped_seebeck_coefficient_microvolt_per_K": {"600 K": -731, "900 K": -482}, "undoped_seebeck_coefficient_with_scattering_by_density_of_states_microvolt_per_K": {"600 K": -968, "900 K": -640}, "undoped_seebeck_coefficient_by_axis_microvolt_per_K": {"a": {"600 K": -625, "900 K": -414}, "c": {"600 K": -945, "900 K": -614}}, "undoped_conductivity_over_relaxation_time_1e18_per_ohm_m_s": {"600 K": 4.4e-05, "900 K": 0.0035}, "undoped_conductivity_over_relaxation_time_by_axis_1e18_per_ohm_m_s": {"a": {"600 K": 4.4e-05, "900 K": 0.0035}, "c": {"600 K": 4.3e-05, "900 K": 0.0035}}, "undoped_carriers_of_each_sign_per_cm3": {"600 K": 150000000000000.0, "900 K": 1.3e+16}, "fermi_level_above_the_conduction_band_bottom_eV": {"300 K": [0.02, 0.16, null, null], "600 K": [-0.03, 0.14, null, null], "900 K": [-0.11, 0.11, null, null]}, "conductivity_mass_in_electron_masses": {"300 K": [0.1, 0.12, null, null], "600 K": [0.11, 0.13, null, null], "900 K": [0.13, 0.14, null, null]}, "seebeck_mass_in_electron_masses": {"300 K": [0.093, 0.1, null, null], "600 K": [0.098, 0.1, null, null], "900 K": [0.1, 0.11, null, null]}, "highest_power_factor_over_relaxation_time_1e10_W_per_m_K2_s": {"300 K": 1.2, "600 K": 3.2, "900 K": 5.7}, "doping_at_that_power_factor_per_cm3": {"300 K": 2e+18, "600 K": 8e+18, "900 K": 2e+19}, "seebeck_coefficient_at_that_power_factor_microvolt_per_K": {"300 K": -135, "600 K": -136, "900 K": -136}, "gap_of_these_bands_eV": 1.16}, "structure": {"cell": {"a": 4.158, "c": 51.099}, "sites": [["Hg", "3a", 0, 0, 0], ["In", "3a", 0, 0, 0.1974], ["In", "3a", 0, 0, 0.3976], ["In", "3a", 0, 0, 0.5969], ["In", "3a", 0, 0, 0.7975], ["P", "3a", 0, 0, 0.0481], ["P", "3a", 0, 0, 0.2474], ["P", "3a", 0, 0, 0.4477], ["P", "3a", 0, 0, 0.8475], ["S", "3a", 0, 0, 0.6455]], "relaxed_in": "r²SCAN+rVV10", "starting_structure": "a calculated one, made by putting other elements into a structure from the Materials Project or the Crystallography Open Database and relaxing it with the learned potential PET-OMat"}, "ground_state": {"method": "r²SCAN+rVV10", "program": "dft", "energy_above_hull_meV_per_atom": 26, "magnetic_order": "none"}, "notes_on_the_results": {"notes": ["The bands are r²SCAN's, corrected by a fit to HSE06's own levels at 40 k-points. Near the edges the fit misses a point that is left out of it by about 4 meV, on average.", "The bands have a gap of 1.16 eV, against a gap of 0.76 eV in r²SCAN with spin–orbit coupling.", "The sums count the calculated bands' states within 1.2 eV of the band edges, with BoltzTraP2's limit on the Fermi function's argument (fd._FD_XMAX) set to 60. For the second set, our script finds the mean squared velocity at each energy in bins of 0.005 meV, on up to eight randomly shifted k-meshes.", "BoltzTraP2 interpolated the bands from 801 k-points that symmetry leaves distinct, and misses further points near the edges by about 1 meV. The crystal's lattice planes lie up to 17.0 Å apart, so each k-point near a band edge was put on a line of 16 across the zone, at right angles to those planes. As a check, the sums were repeated with lines of half as many, and with a Fourier series that is smoother from one line to the next, each time with other random shifts. That changes the given tables of Seebeck coefficients and conductivities by 1% or less, with a coefficient's size taken as at least 86 μV/K and at most 500.", "The undoped values hang on the gap, and the coefficient above all on the assumption that electrons and holes have the same relaxation time. At 600 and 900 K they hold only for a perfect crystal, since a real one's defects can outnumber so few carriers. At 300 K so few carriers cross the gap that they aren't given.", "A null Seebeck coefficient at one doping is where the Fermi level would lie over 0.5 eV beyond the gap, which wasn't calculated."]}, "run_times": {"this_property": ["r²SCAN single point, 2 runs (10 atoms): 12 s (49 k-points) and 19 s (196 k-points) on 4 vCPUs (AMD EPYC).", "r²SCAN single point with band energies, 2 runs (10 atoms, 121 k-points): 11 s (bands at 3 k-points) and 28 s (bands at 72 k-points) on 4 vCPUs (AMD EPYC).", "r²SCAN+SOC single point with band energies, 11 runs (10 atoms, 100 k-points): from 14 s (bands at 4 k-points) to 2.7 min (bands at 138 k-points) on 16 vCPUs, summing to 12 min.", "Gaussian-process model of a hybrid's correction to the bands, 3 runs: 1 to 2 s each on 4 vCPUs (AMD EPYC), summing to 4 s.", "HSE06+SOC single point with band energies, 2 runs (10 atoms, 16 k-points, light settings): 4.3 min (bands at 16 k-points) and 5.2 min (bands at 20 k-points) on 16 vCPUs (AMD EPYC).", "BoltzTraP2, band interpolation and Boltzmann transport, 3 runs (10 atoms, 28 bands): from 58 s (413 irreducible k-points) to 72 s (801 irreducible k-points) on 4 vCPUs (AMD EPYC), summing to 3.1 min.", "Together these used 6.2 vCPU-hours."]}}